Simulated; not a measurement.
{"formula": "Mg2CoZn3", "space_group": "R-3m", "property": "magnetic ground state among collinear orders", "method": {"name": "r²SCAN", "program": "dft", "known_error": "On metals of V to Ni other than oxides and halides in our tests, it told rightly whether a magnet has a net moment or is an antiferromagnet in 82 of 96, made strong magnets' net moments 14% too large on average, and gave moments to 13 of 22 that have no magnetic order. Its competing phases and elements may have used any of our builds. Put on one zero, their energies agreed within 0.13 meV per atom in nine of ten, but about one magnetic run in fifty ended in another state."}, "notes": ["The moments are spins alone, and a site's is that within a sphere whose radius is about 0.4 of its atom's shortest bond.", "Plain r²SCAN's moments in the antiferromagnetic metals that we tested were about right where the measured ones are large, but 1 to 2 μB too high where those are about 2 μB or less. Plain r²SCAN also gives moments, small or large, to many metals that have no magnetic order."], "caution": "Some of these results are doubtful; see the notes after them.", "structure": {"cell": {"a": 5.06, "c": 12.283}, "sites": [["Mg", "6c", 0, 0, 0.3708], ["Co", "3a", 0, 0, 0], ["Zn", "9d", 0.5, 0, 0.5]], "relaxed_in": "r²SCAN", "starting_structure": "a calculated one from the Alexandria database"}, "values": {"magnetic_order": "antiferromagnetic", "kind_of_order_is_decided_in_this_method": true, "net_moment_μB_per_formula_unit": 0.0, "site_moments_μB": {"Co": [1.4, -1.4]}, "list_of_orders": [{"order": "the ground state's order (spins opposed in 1/3 of the Co–Co pairs at 5.01 Å and 2/3 at 5.04 Å)", "energy_meV_per_magnetic_atom": -10.8}, {"order": "parallel spins", "energy_meV_per_magnetic_atom": 0}, {"order": "spins opposed in all of the Co–Co pairs at 5.01 Å and none at 5.04 Å", "energy_meV_per_magnetic_atom": 26}, {"order": "spins opposed in 2/3 of the Co–Co pairs at 5.01 Å and 2/3 at 5.04 Å", "energy_meV_per_magnetic_atom": 37}]}, "ground_state": {"method": "r²SCAN", "program": "dft", "energy_above_hull_meV_per_atom": 0}, "notes_on_the_results": {"notes": ["By their coarse meshes of k-points, the list's energies can be several meV off.", "Spins are opposed in 1/3 of the Co–Co pairs at 5.03 Å and in 2/3 at 5.06 Å. The spins form alternating (101) layers, 4.1 Å apart.", "This is the lowest state found from five collinear starts. The list's distances and energies, per Co, are from rougher runs with fewer k-points, on the structure relaxed from parallel spins. With the two compared states relaxed and with the full k-points, this state lies 7.5 meV per Co below parallel spins. The list leaves out the state without moments, which lies at +57.", "In its magnetic order, a distortion strains the crystal by up to 0.5% and shifts atoms by up to 0.01 Å, which is averaged out in the structure that is given."]}}